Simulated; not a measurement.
{"formula": "KTlUI6", "space_group": "P-31c", "property": "Bader charges", "method": {"name": "r²SCAN+U (U = 1 eV on uranium), with Bader's analysis of the density", "program": "our DFT code", "known_error": "In our tests on over 100 crystals, our DFT code's and VASP's mean charges of an element differed by 0.01 e in the median, and by about 0.3 e at most, in perchlorates, where our DFT code's match a calculation with all the electrons."}, "notes": ["A Bader charge is not an oxidation state: in a salt it's usually smaller, and in an alloy it also counts how the atoms share the space.", "Our own script averages the atoms' charges, and gives any maximum of the density on a bond between two like atoms of a non-metal or metalloid to those atoms.", "The values leave out spin–orbit coupling.", "The remaining notes are on the crystal's structure and ground state.", "The ground state's moments on uranium are the spins alone, without the orbital moments that spin–orbit coupling brings. The real moments on uranium, and their order, may be quite different, or they may vanish.", "In our tests on UO₂, CeO₂ and CeF₃, the gap in r²SCAN+U was about 1 to 3 eV too narrow (against the measured gaps in Chen and Kaltsoyannis, J. Phys. Chem. C 126, 11426, 2022; Lukens et al., Chemical Science, 2023; and Itoh et al., Journal of Luminescence, 2009).", "r²SCAN+U can choose the wrong magnetic order, or give one to a crystal that really has none."], "caution": "The crystal's structure or ground state is in some doubt; see the notes after the results.", "values": {"mean_charges_e": {"K": 0.86, "Tl": 0.63, "U": 2.05, "I": -0.59}, "mean_basin_volumes_Å3": {"K": 24.5, "Tl": 34.5, "U": 22.0, "I": 56.6}}, "structure": {"cell": {"a": 8.489, "c": 14.351}, "sites": [["K", "2b", 0, 0, 0], ["Tl", "2c", "1/3", "2/3", 0.25], ["U", "2d", "2/3", "1/3", 0.25], ["I", "12i", 0.0407, 0.3781, 0.6276]], "relaxed_in": "r²SCAN+U (U = 1 eV on uranium)", "starting_structure": "a calculated one from the Alexandria database"}, "ground_state": {"method": "r²SCAN+U", "program": "our DFT code", "energy_above_hull_meV_per_atom": 30, "magnetic_order": "ferromagnetic", "kind_of_order_is_decided_in_this_method": false}, "notes_on_the_results": {"notes": ["The basins leave out 6% of the cell, where the density is under 0.001 electrons per bohr³.", "The remaining notes are on the crystal's structure and ground state.", "The magnetic order is undecided, since the lowest states are too close to rank with confidence. The spins lie 8.5 Å or more apart and hardly couple, so they would be paramagnetic at all but the lowest temperatures.", "An order of the f orbitals strains the crystal by up to 0.3% and shifts atoms by up to 0.06 Å, which is averaged out in the structure that is given."]}, "run_times": {"this_property": ["Our DFT code, r²SCAN+U single point with Bader charges (18 atoms, 48 k-points, spin-polarised): 5.8 min on 16 vCPUs (Intel Xeon)."]}}